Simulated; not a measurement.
{"subject": "A step of wet etching: the Ga–As bond of Ga(OH)₂(H₂O)–AsH₂, attacked in water by water, helped by NH₃, with 3 further water molecules", "context": "The cluster is a free molecule that stands for one site of GaAs, with no lattice to hold it. A metal starts with at most four neighbours here, fewer than it has in many solids, and so may react far more easily than its film. Its levels include its uptake of water, which is taken to be fast, so they aren't like for like with a nonmetal's. It can take up only the case's own few waters, which it shares with any second metal, so it may still have too few. The etchant is met in ammonia and the SC-1 clean. Clusters and etchants are crossed systematically, so this needn't be a workable etch, and one step's rate isn't a film's etch rate.", "cluster_smiles": "[OH][Ga:1]([OH])(<-[OH2])[AsH2:2]", "etchant_smiles": "[OH2:3].N", "numbered_atoms": "1 is the centre, 2 leaves it, and 3 or an atom like it attacks. Protons on N, O, S and halogens are free to move, so the names are of the starting forms.", "total_charge": 0, "method": {"search": "A learned potential (OrbMol-v2), with a correction for the solvent that we fitted to DFT, searched at random for the complexes, intermediates and saddles, with protons passing directly or by way of the other molecules. It kept only paths on which the named etchant breaks the named bond, though a water may bind the centre too, and which leave the cluster's other bonds whole. So an attack by another of the molecules, on another bond or on a capping group may be faster. Most of that search ran on a quicker network that we taught to copy the potential, which then refined the lowest. A second search tried more of the waters on each metal, and other ways of sharing them and their protons, at the minima and saddles of the likelier paths, and a third did so again at those that then seemed to decide the barrier. DFT converged those that seemed clearly lower, and ωB97M-V chose among them. B3LYP-D4 binds each of a metal's ligands about 10 kJ/mol more weakly than ωB97M-V. That, and its liking for H₃O⁺, were then allowed for in choosing those forms, the paths and the side wells. All structures are closed shells, so no path by way of radicals, or of the solid's own electrons and holes, was searched.", "structures_and_vibrations": "B3LYP-D4 in PySCF, in a C-PCM continuum of water with SMD's radii (but at least 2 Å for metals), then converged the lowest candidates, followed each saddle downhill to both its ends by relaxations in short steps, and gave the vibrations, by differences of its forces. Its basis is def2-SVP on H to F, and def2-TZVP on heavier atoms without the main groups' f functions, with diffuse functions on N, chalcogens and halogens. Every structure, vibration and energy here is from DFT or beyond. ", "energies": "Final energies are single points by PySCF, in the def2-TZVPD basis with density fitting, in SMD's continuum of water at 25 °C, with SMD18's radii for Br and I and at least 2 Å for each metal. Elements past Kr have def2's scalar-relativistic core potentials, and there is no other relativity, no spin–orbit coupling and no counterpoise correction. The second continuum is C-PCM, with 1.2 times the van der Waals radii (1.32 Å for H, and at least 2.4 Å for metals) and no surface tensions. The values in a vacuum are on the same structures. There most ions with two or more negative charges don't bind their last electrons, which only the basis holds in. CCSD(T) is a composite estimate of its basis limit in a vacuum, with ωB97M-V's solvation energy added: Hartree–Fock in quadruple zeta, MP2's correlation extrapolated from triple and quadruple zeta (both by PySCF), and Psi4's DLPNO-CCSD(T) less its local MP2 in triple zeta, with its normal cut-offs, but for a tight one on pairs and looser ones on triples. The bases are jun-cc-pV(n+d)Z for H, B to F and Al to Cl, cc-pwCVnZ for the d block, and aug-cc-pwCVnZ less its highest diffuse shell for the heavier p block, with core potentials from Cu on. The d block's outer cores and the heavier p block's d shells are correlated, and other cores are frozen. On 14 small reactions of ours, the local approximation was 0.014 eV (0.6% of their mean size) from canonical CCSD(T) on average, and at most 0.04 eV (3%), and bound every complex a little too weakly.", "charges_and_bond_orders": "Charges, Wiberg's bond orders (both in intrinsic atomic orbitals) and frontier levels are ωB97M-V's in SMD. Atoms are numbered by their lines in that point's own structure, and angles are in degrees.", "free_energies": "A free energy adds to each method's energy the zero-point and thermal terms of a rigid rotor and harmonic oscillator, with Grimme's free-rotor entropy for soft modes, at 1 mol/L. Each state is the lowest arrangement that was found for it, with no symmetry number or entropy of conformers, so values are for one bond. Changes of conformer and of hydrogen bonds, the moves of protons away from an intermediate's centre or within the reactants' and products' complexes, and a metal's uptake of water are all taken to be fast.", "barriers_and_rates": "The barrier is the largest rise in free energy along the path, from the separate reactants, their complex, or any intermediate that is reached before that rise's top. B3LYP-D4, with estimated thermal terms, judges which minima off the path are so reached. But where such a minimum seemed deep enough to raise the barrier, and its way in lay within about 30 kJ/mol of that top, ωB97M-V at 25 °C settles it for all methods. Every method's barrier is along the path that is lowest by ωB97M-V, which needn't be its own lowest. Rates are Eyring's, with no tunnelling or recrossing. The continuum is that of pure water at 25 °C at every temperature, which is a rough stand-in for a hot or concentrated bath, and its own entropy is counted in the energy. Bringing molecules together costs a gas's entropy here, so a barrier from the separate reactants probably grows too fast with temperature, by roughly 15 kJ/mol in 100 K, and these rates give no reliable activation energy."}, "known_errors": "These calculations missed their check against measurements, in every method. On 31 measured rates of molecules in water, ωB97M-V's barriers are 13 kJ/mol (17%) off on average, which is over a hundredfold in rate. It orders 49 of 53 clearly different pairs of molecules' rates rightly, but its differences are about as far off as the measured ones are large. Against 19 etch rates of Si, Ge and their compounds, each taken as one site's barrier, it's 27 kJ/mol (30%) off, and orders only 16 of 21 clear pairs rightly, so it doesn't predict selectivities. Its 22 activation energies are 30 kJ/mol (51%) too low on average. No molecule tested an oxidation, fluoride's attack on Si, or any bond of Si or Ge but Si–O, and nothing tested HfO₂, ZrO₂, a low-k film or any III–V compound but AlN. For metals, ωB97M-V's barriers are 15 kJ/mol (29%) too low on average for eight exchanges on dissolved Al and Ga. Against nine etch rates of metals' oxides they are 44 (54%) too low, and order only 8 of 14 clear pairs rightly. Water's own path also runs in such a bath, so a barrier above water's doesn't mean that this etchant slows the step. In our own tests, three new searches in place of the one, with an earlier and less thorough way of following them up, moved 102 barriers by 4 kJ/mol (6%) on average, 13 of them by over 10, and by at most 26. Converging and vibrating the structures again in a triple-zeta basis on every atom moved 21 smaller cases' barriers by 1.2 kJ/mol (1.4%) on average, and by at most 4. The forces leave out the grid's response. Adding it, on a finer grid, moved 34 structures' free energies by 0.3 kJ/mol on average (0.4% of a typical barrier), and by at most 3.", "separate_reactants": {"about": "The zero of every level is the cluster alone at 1 mol/L, and the etchant together with its waters at 1 mol/L, each in the continuum. Its metal has taken up no more water there, so the other levels include any that it then binds.", "cluster": {"centre": "Ga2", "centre's_charge": 1.08, "centre's_neighbours": [{"atoms": "Ga2–As5", "group": "AsH₂, which leaves", "length_ang": 2.428, "bond_order": 0.95, "charge": -0.14}, {"atoms": "Ga2–O1", "group": "OH", "length_ang": 1.856, "bond_order": 0.68, "charge": -0.94, "hydrogen_bonds_accepted": 0, "angle_from_the_leaving_atom": 122}, {"atoms": "Ga2–O3", "group": "OH₂", "length_ang": 2.097, "bond_order": 0.33, "charge": -0.68, "hydrogen_bonds_accepted": 0, "angle_from_the_leaving_atom": 106}, {"atoms": "Ga2–O4", "group": "OH", "length_ang": 1.854, "bond_order": 0.68, "charge": -0.94, "hydrogen_bonds_accepted": 0, "angle_from_the_leaving_atom": 123}], "highest_filled_eV": -8.891, "lowest_empty_eV": 0.555}, "etchant_with_its_waters": {"molecules": "NH₃ + 4 H₂O", "highest_filled_eV": -10.638, "imaginary_modes_counted_as_real_per_cm": ["34i"]}}, "mechanism": "hydrolysis, in which the metal's uptake of water isn't counted as a step of its own", "lowest_path_found": [{"point": "the reactants' complex", "molecules": "AsGaH₅O₃⁻ + NH₄⁺ + 4 H₂O", "free_energy_at_25_C_kJ_per_mol": {"ωB97M-V": -16.4, "PBE0-D3(BJ)": -27.1, "r²SCAN-D4": -30.9, "LC-ωPBE-D3(BJ)": -19.5, "ωB97M-V in C-PCM": -32.1}, "energy_without_thermal_terms_by_ωB97M-V_kJ_per_mol": -96.9, "centre": "Ga2", "centre's_charge": 1.06, "centre's_neighbours": [{"atoms": "Ga2–As5", "group": "AsH₂, which leaves", "length_ang": 2.445, "bond_order": 0.93, "charge": -0.17}, {"atoms": "Ga2–O1", "group": "OH", "length_ang": 1.904, "bond_order": 0.56, "charge": -0.85, "hydrogen_bonds_accepted": 2, "angle_from_the_leaving_atom": 116}, {"atoms": "Ga2–O3", "group": "OH", "length_ang": 1.898, "bond_order": 0.6, "charge": -0.89, "hydrogen_bonds_accepted": 1, "angle_from_the_leaving_atom": 114}, {"atoms": "Ga2–O8", "group": "OH", "length_ang": 1.889, "bond_order": 0.61, "charge": -0.9, "hydrogen_bonds_accepted": 1, "angle_from_the_leaving_atom": 116}]}, {"point": "saddle 1", "what": "Between the two ends of its descents, H21 moves from N7 to As5.", "unstable_mode_per_cm": "310i", "that_mode_mostly_changes": ["N7–H21", "As5–H21"], "free_energy_at_25_C_kJ_per_mol": {"ωB97M-V": 67.4, "PBE0-D3(BJ)": 54.0, "r²SCAN-D4": 50.7, "LC-ωPBE-D3(BJ)": 50.1, "ωB97M-V in C-PCM": 77.5}, "energy_without_thermal_terms_by_ωB97M-V_kJ_per_mol": 9.9, "centre": "Ga2", "centre's_charge": 1.15, "centre's_neighbours": [{"atoms": "Ga2–As5", "group": "AsH₃, which leaves", "length_ang": 2.45, "bond_order": 0.76, "charge": 0.23}, {"atoms": "Ga2–O1", "group": "OH", "length_ang": 1.867, "bond_order": 0.64, "charge": -0.89, "hydrogen_bonds_accepted": 1, "angle_from_the_leaving_atom": 115}, {"atoms": "Ga2–O3", "group": "OH", "length_ang": 1.865, "bond_order": 0.66, "charge": -0.9, "hydrogen_bonds_accepted": 1, "angle_from_the_leaving_atom": 106}, {"atoms": "Ga2–O10", "group": "OH", "length_ang": 1.88, "bond_order": 0.59, "charge": -0.86, "hydrogen_bonds_accepted": 2, "angle_from_the_leaving_atom": 104}], "other_changing_bonds": [{"atoms": "As5–H21", "length_ang": 1.607, "bond_order": 0.77}, {"atoms": "N7–H21", "length_ang": 1.647, "bond_order": 0.19}]}, {"point": "intermediate 1", "what": "an intermediate with the bond whole, and no new group other than water on the metal", "molecules": "AsGaH₆O₃ + NH₃ + 4 H₂O", "free_energy_at_25_C_kJ_per_mol": {"ωB97M-V": 40.2, "PBE0-D3(BJ)": 35.2, "r²SCAN-D4": 32.8, "LC-ωPBE-D3(BJ)": 24.0, "ωB97M-V in C-PCM": 59.4}, "energy_without_thermal_terms_by_ωB97M-V_kJ_per_mol": -18.1, "centre": "Ga2", "centre's_charge": 1.18, "centre's_neighbours": [{"atoms": "Ga2–As5", "group": "AsH₃, which leaves", "length_ang": 2.499, "bond_order": 0.66, "charge": 0.39}, {"atoms": "Ga2–O1", "group": "OH", "length_ang": 1.857, "bond_order": 0.66, "charge": -0.89, "hydrogen_bonds_accepted": 1, "angle_from_the_leaving_atom": 109}, {"atoms": "Ga2–O3", "group": "OH", "length_ang": 1.843, "bond_order": 0.67, "charge": -0.87, "hydrogen_bonds_accepted": 2, "angle_from_the_leaving_atom": 104}, {"atoms": "Ga2–O4", "group": "OH", "length_ang": 1.86, "bond_order": 0.65, "charge": -0.88, "hydrogen_bonds_accepted": 1, "angle_from_the_leaving_atom": 108}], "imaginary_modes_counted_as_real_per_cm": ["114i"]}, {"point": "saddle 2", "what": "Between the two ends of its descents, Ga2–As5 breaks.", "unstable_mode_per_cm": "37i", "that_mode_mostly_changes": ["Ga2–As5"], "free_energy_at_25_C_kJ_per_mol": {"ωB97M-V": 32.6, "PBE0-D3(BJ)": 37.1, "r²SCAN-D4": 27.1, "LC-ωPBE-D3(BJ)": 29.6, "ωB97M-V in C-PCM": 36.8}, "energy_without_thermal_terms_by_ωB97M-V_kJ_per_mol": -26.1, "note": "By ωB97M-V, with the thermal terms, it lies under a neighbouring minimum, and so is no barrier from that side.", "centre": "Ga2", "centre's_charge": 1.27, "centre's_neighbours": [{"atoms": "Ga2–As5", "group": "AsH₃, which leaves", "length_ang": 3.101, "bond_order": 0.25, "charge": 0.21}, {"atoms": "Ga2–O1", "group": "OH", "length_ang": 1.855, "bond_order": 0.64, "charge": -0.9, "hydrogen_bonds_accepted": 1, "angle_from_the_leaving_atom": 85}, {"atoms": "Ga2–O3", "group": "OH", "length_ang": 1.855, "bond_order": 0.65, "charge": -0.89, "hydrogen_bonds_accepted": 1, "angle_from_the_leaving_atom": 84}, {"atoms": "Ga2–O4", "group": "OH", "length_ang": 1.847, "bond_order": 0.67, "charge": -0.92, "hydrogen_bonds_accepted": 1, "angle_from_the_leaving_atom": 79}, {"atoms": "Ga2–O10", "group": "OH₂", "length_ang": 2.022, "bond_order": 0.39, "charge": -0.7, "hydrogen_bonds_accepted": 0, "angle_from_the_leaving_atom": 176}], "other_imaginary_modes_counted_as_real_per_cm": ["19i"]}, {"point": "the products' complex", "molecules": "GaH₄O₄⁻ + AsH₃ + NH₄⁺ + 3 H₂O", "free_energy_at_25_C_kJ_per_mol": {"ωB97M-V": -14.4, "PBE0-D3(BJ)": -12.8, "r²SCAN-D4": -22.0, "LC-ωPBE-D3(BJ)": -19.1, "ωB97M-V in C-PCM": -16.8}, "energy_without_thermal_terms_by_ωB97M-V_kJ_per_mol": -76.2, "centre": "Ga2", "centre's_charge": 1.34, "centre's_neighbours": [{"atoms": "Ga2–As5", "group": "AsH₃, which leaves", "length_ang": 4.225, "bond_order": 0, "charge": 0.11}, {"atoms": "Ga2–O1", "group": "OH", "length_ang": 1.854, "bond_order": 0.68, "charge": -0.94, "hydrogen_bonds_accepted": 0}, {"atoms": "Ga2–O3", "group": "OH", "length_ang": 1.869, "bond_order": 0.62, "charge": -0.9, "hydrogen_bonds_accepted": 1}, {"atoms": "Ga2–O4", "group": "OH", "length_ang": 1.865, "bond_order": 0.62, "charge": -0.91, "hydrogen_bonds_accepted": 1}, {"atoms": "Ga2–O8", "group": "OH", "length_ang": 1.88, "bond_order": 0.58, "charge": -0.86, "hydrogen_bonds_accepted": 2}]}], "barrier": {"at_25_C_kJ_per_mol": {"ωB97M-V": 90.2, "PBE0-D3(BJ)": 84.8, "r²SCAN-D4": 81.6, "LC-ωPBE-D3(BJ)": 77.0, "ωB97M-V in C-PCM": 109.5}, "range_over_the_methods_kJ_per_mol": 32.5, "that_range_as_percent_of_ωB97M-V's_barrier": 36, "by_ωB97M-V_it_runs": "from intermediate 2, a side well that is reached more easily than that top, to saddle 1", "its_parts_by_ωB97M-V_kJ_per_mol": {"energy_in_a_vacuum": 130.4, "the_continuum": -21.0, "zero_point_energy": -18.0, "thermal_enthalpy": 0.3, "minus_T_times_entropy": -1.5}, "the_same_rise_by_the_structures'_B3LYP-D4_kJ_per_mol": 79.7}, "rates": [{"celsius": 25, "barrier_by_ωB97M-V_kJ_per_mol": 90.2, "log10_of_the_rate_per_second_with_1_mol_per_L_of_etchant": {"ωB97M-V": -3.0, "PBE0-D3(BJ)": -2.1, "r²SCAN-D4": -1.5, "LC-ωPBE-D3(BJ)": -0.7, "ωB97M-V in C-PCM": -6.4}}, {"celsius": 80, "barrier_by_ωB97M-V_kJ_per_mol": 89.9, "log10_of_the_rate_per_second_with_1_mol_per_L_of_etchant": {"ωB97M-V": -0.4, "PBE0-D3(BJ)": 0.4, "r²SCAN-D4": 0.9, "LC-ωPBE-D3(BJ)": 1.5, "ωB97M-V in C-PCM": -3.2}}], "other_minima": [{"point": "intermediate 2", "what": "an intermediate with the bond whole, and a new group other than water on the metal", "molecules": "AsGaH₇NO₂ + 5 H₂O", "free_energy_at_25_C_kJ_per_mol": {"ωB97M-V": -22.8, "PBE0-D3(BJ)": -30.8, "r²SCAN-D4": -30.6, "LC-ωPBE-D3(BJ)": -26.9, "ωB97M-V in C-PCM": -21.8}, "energy_without_thermal_terms_by_ωB97M-V_kJ_per_mol": -99.4, "centre": "Ga2", "centre's_charge": 1.05, "centre's_neighbours": [{"atoms": "Ga2–As5", "group": "AsH₂, which leaves", "length_ang": 2.435, "bond_order": 0.95, "charge": -0.13}, {"atoms": "Ga2–O1", "group": "OH", "length_ang": 1.886, "bond_order": 0.6, "charge": -0.86, "hydrogen_bonds_accepted": 2, "angle_from_the_leaving_atom": 118}, {"atoms": "Ga2–O3", "group": "OH", "length_ang": 1.882, "bond_order": 0.63, "charge": -0.89, "hydrogen_bonds_accepted": 1, "angle_from_the_leaving_atom": 117}, {"atoms": "Ga2–N7", "group": "NH₃", "length_ang": 2.031, "bond_order": 0.46, "charge": -0.77, "hydrogen_bonds_accepted": 0, "angle_from_the_leaving_atom": 115}], "imaginary_modes_counted_as_real_per_cm": ["21i"]}], "net_reaction": {"about": "That bond's reaction with the neutral reagent, between separate molecules in the continuum with no explicit water, each at 1 mol/L but for water, which is pure. Against eight measured equilibria, ωB97M-V's net reactions are 28 kJ/mol (109%) too favourable for the four in which HF replaces a borate's OH, and 6 (47%) off on average for the rest.", "smiles": "O + [OH][Ga]([OH])(<-[OH2])[AsH2] >> [AsH3] + [OH][Ga]([OH])([OH])<-[OH2]", "free_energy_at_25_C_kJ_per_mol": {"ωB97M-V": -3.9, "PBE0-D3(BJ)": 5.7, "r²SCAN-D4": -3.4, "LC-ωPBE-D3(BJ)": -3.9, "CCSD(T)": -2.5, "ωB97M-V in C-PCM": -4.3}, "energy_without_thermal_terms_by_ωB97M-V_kJ_per_mol": 14.1}, "other_saddles_or_held_points": {"about": "These are the structures' own B3LYP-D4 energies, with no thermal terms, above the reactants' complex. None is on the paths above.", "list": [{"between": ["the reactants' complex", "intermediate 2"], "is_a_saddle": true, "energy_kJ_per_mol": 56.9, "changing_bonds_ang": ["Ga–N 2.90"]}, {"between": ["the products' complex", "an intermediate with the bond broken, and no new group other than water on the metal"], "is_a_saddle": true, "energy_kJ_per_mol": 104.6, "changing_bonds_ang": ["As–H 1.86", "O–H 1.21"]}, {"between": ["the reactants' complex", "an intermediate with the bond broken, and no new group other than water on the metal"], "is_a_saddle": false, "energy_kJ_per_mol": 120.3, "changing_bonds_ang": ["Ga–As 4.01"]}, {"between": ["the reactants' complex", "the products' complex"], "is_a_saddle": true, "energy_kJ_per_mol": 127.7, "changing_bonds_ang": ["Ga–O 2.22", "Ga–As 2.58", "As–H 1.70", "N–H 1.49"]}]}, "starts_in_the_search": 9323, "doubts": ["Some of these results are doubtful; see the notes after them."], "series": ["Ga(OH)₂(H₂O) bound to an element of group V, in which what changes is the group that leaves", "M(OH)₂(H₂O)–AsH₂, in which what changes is the element M", "Ga(OH)₂(H₂O)–AsH₂ with each etchant"], "structures_ang": {"the separate cluster": ["O 1.204 1.830 0.206", "Ga 0.105 0.478 -0.433", "O -0.895 -0.061 1.330", "O -1.271 1.436 -1.225", "As 0.986 -1.588 -1.354", "H 2.050 1.479 0.519", "H -0.441 -0.756 1.840", "H -1.039 0.674 1.952", "H -1.886 0.853 -1.692", "H 1.527 -2.030 0.004", "H -0.340 -2.316 -1.146"], "the reactants' complex": ["O 1.298 -0.962 0.127", "Ga -0.244 -1.480 1.116", "O -1.622 -1.808 -0.149", "O 1.413 2.604 -1.136", "As 0.054 -3.295 2.728", "O 0.896 0.143 -2.330", "N -1.236 2.013 -0.151", "O -0.719 0.203 1.830", "O -1.896 -0.010 -2.056", "O 2.455 1.270 1.090", "H 1.940 -1.687 0.091", "H -1.606 -2.725 -0.460", "H 1.284 1.793 -1.686", "H 1.850 2.253 -0.326", "H 1.494 -2.894 3.042", "H 0.488 -4.284 1.648", "H -0.081 0.114 -2.416", "H 1.062 -0.312 -1.463", "H -1.651 1.451 -0.919", "H -1.067 1.363 0.670", "H -1.865 2.775 0.114", "H -1.444 0.127 2.467", "H -0.324 2.395 -0.478", "H -1.852 -0.748 -1.374", "H -2.627 -0.226 -2.652", "H 1.962 1.510 1.888", "H 2.039 0.417 0.785"], "saddle 1": ["O -0.130 -1.464 2.738", "Ga 0.548 -1.016 1.057", "O 2.043 -2.012 0.556", "O -2.578 -0.294 2.839", "As -1.060 -1.216 -0.780", "O -1.667 1.859 1.234", "N -0.856 1.302 -2.812", "O 1.790 1.732 -1.239", "O 2.551 -0.905 -1.949", "O 0.907 0.827 1.140", "H -0.181 -2.425 2.861", "H 2.774 -1.905 1.184", "H -1.709 -0.780 2.829", "H -3.179 -0.854 2.325", "H -2.450 -1.395 -0.240", "H -0.860 -2.514 -1.509", "H -2.075 1.152 1.780", "H -0.723 1.583 1.184", "H -1.586 2.009 -2.703", "H 0.029 1.697 -2.479", "H -1.062 -0.018 -1.850", "H 1.496 1.458 -0.328", "H 2.546 2.320 -1.097", "H 2.322 0.034 -1.774", "H 2.436 -1.339 -1.071", "H -0.764 1.096 -3.809", "H 1.440 1.069 1.913"], "intermediate 1": ["O -2.270 0.270 -0.990", "Ga -0.483 -0.212 -0.840", "O 0.062 -0.112 0.918", "O -0.074 -1.877 -1.562", "As 0.932 1.490 -2.000", "O 2.740 -0.722 0.900", "N -1.493 -1.661 2.576", "O 2.621 -2.120 -1.562", "O 0.013 2.480 1.611", "O -2.319 2.848 0.054", "H -2.585 0.212 -1.905", "H -0.502 -0.681 1.528", "H -0.454 -1.986 -2.447", "H -0.144 2.546 2.565", "H 2.399 1.417 -1.703", "H 0.609 2.923 -1.706", "H 1.780 -0.496 0.969", "H 2.792 -1.230 0.062", "H -1.452 -2.652 2.325", "H -2.478 -1.389 2.526", "H -1.224 -1.599 3.561", "H 2.840 -3.059 -1.466", "H 1.628 -2.090 -1.609", "H 0.050 1.501 1.419", "H 0.902 1.449 -3.498", "H -1.525 2.797 0.630", "H -2.365 1.953 -0.356"], "saddle 2": ["O 0.124 -1.099 -0.985", "Ga 0.386 0.713 -0.689", "O 0.125 1.836 -2.142", "O 0.200 1.428 1.005", "As -2.703 0.846 -0.465", "O -1.598 0.787 -3.973", "N -0.684 -0.823 2.912", "O 0.947 -2.355 1.309", "O 3.158 -0.852 1.290", "O 2.407 0.632 -0.696", "H -0.802 -1.299 -1.186", "H 0.969 2.120 -2.523", "H 1.061 1.693 1.360", "H -0.957 1.168 -3.319", "H -3.703 0.363 -1.503", "H -3.389 0.164 0.708", "H -2.363 0.542 -3.431", "H -3.375 2.192 -0.249", "H -0.514 0.051 2.398", "H -0.455 -0.655 3.894", "H -1.687 -1.013 2.870", "H 0.628 -2.002 0.440", "H 0.353 -1.885 1.970", "H 2.380 -1.481 1.356", "H 3.932 -1.409 1.118", "H 2.786 0.292 -1.523", "H 2.772 0.045 0.055"], "the products' complex": ["O 1.045 -1.519 -2.375", "Ga -0.170 -0.657 -1.271", "O -1.849 -0.800 -2.079", "O -0.337 -1.362 0.447", "As 3.562 -1.461 0.538", "O -1.859 2.310 0.271", "N -0.644 0.655 2.258", "O 0.312 1.131 -0.946", "O -3.764 0.620 -0.864", "O 1.885 1.574 1.219", "H 1.935 -1.508 -1.994", "H -1.815 -0.646 -3.034", "H -1.261 1.327 1.758", "H -0.831 -2.195 0.455", "H 2.749 -2.745 0.454", "H 4.837 -2.179 0.963", "H 2.487 0.808 1.239", "H -2.604 1.767 -0.079", "H 0.317 1.044 2.244", "H -0.619 -0.233 1.689", "H -0.965 0.490 3.215", "H 0.639 1.562 -1.750", "H -1.077 1.983 -0.238", "H -3.082 0.061 -1.333", "H -4.189 0.021 -0.233", "H 1.365 1.438 0.383", "H 3.934 -1.485 -0.940"], "intermediate 2": ["O 0.456 1.141 -1.208", "Ga -0.197 -0.611 -1.454", "O 1.337 -1.636 -1.828", "O 2.344 0.933 0.763", "As -2.138 -0.935 -2.888", "O 0.605 1.592 2.744", "N -0.515 -1.028 0.508", "O -1.091 2.410 0.654", "O -3.095 0.538 0.751", "O 2.828 -1.790 0.388", "H 0.639 1.600 -2.041", "H 1.116 -2.465 -2.278", "H -0.569 2.185 1.457", "H 2.586 -0.020 0.702", "H -2.841 0.304 -2.339", "H -2.818 -1.860 -1.880", "H 0.262 0.783 3.152", "H 0.215 -0.619 1.099", "H -2.429 1.271 0.703", "H 1.282 1.283 2.085", "H -1.420 -0.637 0.807", "H 3.743 -1.991 0.144", "H -0.552 2.023 -0.081", "H 1.730 1.070 -0.002", "H -0.529 -2.036 0.687", "H 2.316 -1.812 -0.469", "H -3.265 0.306 -0.176"]}, "notes_on_the_results": {"doubts": ["For intermediate 1: a further imaginary mode of 114i cm⁻¹ remained, though it was pushed along that mode and relaxed again."]}, "run_times": ["search by a learned potential (OrbMol-v2) plus a model of solvation (27 atoms): 659 s on 32 vCPUs (AMD EPYC).", "convergence of saddles, with the descents to their ends, by B3LYP-D4 in C-PCM water, in PySCF, 6 runs (27 atoms): 485 to 1,358 s each on 8 vCPUs (AMD EPYC, Intel Xeon).", "relaxation of the lowest candidates by B3LYP-D4 in C-PCM water, in PySCF, 5 runs (27 atoms): 173 to 667 s each on 8 vCPUs (AMD EPYC).", "search by a learned potential (OrbMol-v2) plus a model of solvation, 5 runs (11 to 27 atoms): 94 to 1,779 s each on 16 vCPUs (AMD EPYC).", "vibrations by B3LYP-D4 in C-PCM water, in PySCF, 6 runs (27 atoms): 836 to 1,146 s each on 16 vCPUs (AMD EPYC).", "def2-TZVPD single points in PySCF, in four functionals in SMD water, and in ωB97M-V also in C-PCM and a vacuum, 15 runs (3 to 27 atoms): 18 to 1,413 s each on 4 vCPUs (AMD EPYC, Intel Xeon).", "relaxation of the lowest candidates by B3LYP-D4 in C-PCM water, in PySCF, 9 runs (3 to 16 atoms): 17 to 180 s each on 4 vCPUs (AMD EPYC).", "vibrations by B3LYP-D4 in C-PCM water, in PySCF, 6 runs (3 to 16 atoms): 7 to 272 s each on 4 vCPUs (AMD EPYC).", "search by a learned potential (OrbMol-v2) plus a model of solvation, 3 runs (3 to 10 atoms): 10 to 220 s each on 4 vCPUs (AMD EPYC)."]}